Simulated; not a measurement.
{"material": "amorphous Si₅₅Ca₂₇Al₁₈ oxynitride with 14% N", "family": "silicate glasses and oxynitrides", "design": {"base": "Si", "second": "Al", "second_percent": 18, "third": "Ca", "third_percent": 27, "fourth": null, "fourth_percent": 0, "nitrogen": 14}, "nominal_atomic_percent": {"Al": 7.11, "Ca": 10.66, "N": 8.47, "O": 52.04, "Si": 21.72}, "method": "One cell of this glass, which learned potentials quenched from the melt and DFT then relaxed. One cell's values scatter about the glass's. Springs kept the hot anions from pairing. So fast a quench leaves more disorder than a real glass has, and the composition may really crystallise or unmix. VASP then calculated the cells in r²SCAN+rVV10 at one k-point, without spin. A cell counts as relaxed if no force is over 0.15 eV/Å. A learned potential proposes how the ions follow a strain or a field, and directions in which it slides are pinned. That can leave one cell's modulus a fifth too high. The moduli are Voigt's averages, an upper bound. Neighbours are counted within 1.32 times the cation's usual distance to its three nearest anions, and their means are over the cations. The mean bond length averages each kind of bond's median. The formation energy is from the elements' crystals and molecules, whose runs had their own cutoff and k-meshes, with no correction. The electrons' responses are plain r²SCAN's. The spectrum is of independent electrons on a finer mesh, with the empty bands raised by HSE06's shift. Tauc's line is fitted where α is 30,000 to 200,000 per cm, and no gap is given where it ends well below the cells' lowest transitions. The index is at 633 nm, from ε∞ in a finite field, with that spectrum's dispersion.", "check_against_measurements": {"summary": "Against measurements on dense films and bulk glasses of oxides and oxynitrides, this method's mean error, and its root-mean-square error in a change, were: density 1% low and 5% (45 cases); Young's modulus 18% low and 21% (29 cases); index 1% high and 3% (34 cases); dielectric constant κ 3% low and 37% (76 cases); Tauc gap 13% low and 23% (31 cases, and 1 with no value). Over amorphous materials of all sorts, they were 1% high and 2% for 50 bond lengths, and 1% high and 13% for 53 coordination numbers. No formation energy or thermal conductivity was compared.", "properties": {"density": {"bar": "met", "least_change_taken_as_resolved": "12%"}, "Young's modulus": {"bar": "missed, with an error in a change of 21% (23% among films), against a bar of 11% and 64% for predicting no change", "least_change_taken_as_resolved": "26%"}, "refractive index": {"bar": "missed, with an error in a change of 4.1% among films, against a bar of 3.5% and 19% for predicting no change", "least_change_taken_as_resolved": "7%"}, "dielectric constant κ": {"bar": "missed, with an error in a change of 37% (45% among films), against a bar of 15% and 90% for predicting no change", "least_change_taken_as_resolved": "57%"}, "Tauc gap": {"bar": "missed, with an error in a change of 23%, against a bar of 9% and 39% for predicting no change", "least_change_taken_as_resolved": "26%"}, "mean bond length": {"bar": "missed, with an error in a change of 2.7% among films, against a bar of 2% and 22% for predicting no change", "least_change_taken_as_resolved": "4%"}, "mean coordination number": {"bar": "missed, with an error in a change of 13% (15% among films), against a bar of 10% and 69% for predicting no change", "least_change_taken_as_resolved": "17%"}}}, "atoms_in_the_cell": {"Al": 6, "Ca": 11, "N": 8, "O": 52, "Si": 22}, "density_g_per_cm3": 2.68, "youngs_modulus_gpa": 87.854, "mean_coordination": 4.513, "mean_bond_length_angstrom": 1.938, "formation_energy_ev_per_atom": -2.882, "static_dielectric_constant": 7.238, "refractive_index": 1.638, "tauc_gap_ev": 5.577, "bulk_modulus_gpa": 67.156, "shear_modulus_gpa": 34.265, "electronic_dielectric_constant": 2.636, "hse06_gap_between_levels_at_gamma_ev": 4.219, "failures": [], "structure_from_the_learned_potential": {"cubic_cell_side_angstrom": 11.05, "positions_angstrom": {"Al": [[8.202, 10.172, 5.792], [5.69, 0.445, 4.31], [7.777, 4.38, 0.774], [4.328, 2.667, 3.172], [3.237, 2.901, 9.877], [5.568, 0.569, 9.382]], "Ca": [[7.565, 4.776, 8.336], [3.409, 7.77, 10.354], [10.728, 9.675, 7.868], [5.744, 9.973, 1.575], [5.393, 2.716, 6.689], [1.502, 1.674, 1.14], [0.112, 10.683, 3.81], [10.124, 5.386, 2.837], [2.532, 7.796, 5.968], [8.632, 0.187, 10.725], [5.273, 6.437, 2.496]], "N": [[4.088, 6.777, 7.95], [8.609, 3.831, 2.26], [10.009, 5.831, 0.489], [8.759, 9.777, 4.061], [2.793, 4.059, 8.507], [0.059, 2.976, 3.018], [0.11, 3.94, 9.548], [1.951, 9.591, 10.465]], "O": [[8.387, 7.104, 4.673], [10.08, 2.213, 0.484], [8.571, 8.735, 6.749], [4.861, 2.187, 9.976], [1.594, 5.929, 10.698], [8.783, 0.415, 6.76], [5.09, 0.593, 7.57], [7.291, 0.538, 8.863], [10.456, 10.293, 10.02], [10.746, 6.589, 9.042], [8.18, 10.064, 1.459], [2.34, 1.367, 10.079], [8.331, 7.959, 10.846], [3.696, 6.205, 0.975], [9.348, 1.07, 2.767], [6.333, 3.398, 0.717], [5.775, 8.971, 7.807], [1.073, 2.345, 7.339], [6.827, 0.418, 3.071], [4.002, 4.637, 6.154], [2.64, 0.85, 5.63], [1.951, 10.923, 8.036], [1.965, 4.516, 4.598], [10.89, 8.364, 0.656], [6.383, 10.486, 5.674], [5.595, 8.194, 0.222], [3.655, 6.666, 4.433], [5.426, 4.393, 8.22], [7.581, 2.75, 7.31], [2.587, 2.484, 3.064], [2.853, 3.668, 0.343], [6.29, 0.633, 0.088], [3.92, 9.678, 6.137], [0.418, 7.673, 6.789], [0.226, 0.05, 6.139], [9.502, 1.818, 8.954], [0.519, 10.76, 1.473], [8.484, 3.871, 10.213], [5.209, 2.062, 4.575], [9.239, 6.139, 6.978], [4.243, 10.69, 3.763], [1.934, 9.524, 4.486], [6.604, 8.255, 3.041], [1.588, 4.953, 2.158], [0.592, 4.99, 7.122], [9.141, 7.501, 2.349], [4.212, 10.511, 9.656], [6.727, 6.76, 6.741], [4.606, 1.742, 1.703], [6.936, 5.96, 0.715], [4.452, 4.406, 3.499], [6.594, 6.873, 9.239]], "Si": [[8.229, 7.23, 6.276], [1.513, 3.678, 3.264], [5.576, 2.059, 0.467], [0.036, 5.575, 10.294], [5.259, 10.196, 6.896], [2.613, 10.847, 9.592], [0.439, 9.803, 0.143], [2.496, 5.182, 0.813], [1.44, 0.845, 6.784], [8.299, 10.884, 2.805], [3.111, 10.491, 4.898], [9.699, 2.612, 2.207], [5.69, 7.328, 7.925], [6.837, 7.283, 10.831], [1.151, 3.791, 8.102], [3.517, 5.103, 4.658], [8.261, 1.429, 7.897], [8.147, 8.223, 3.446], [9.58, 7.444, 0.735], [9.837, 2.979, 10.07], [4.027, 5.056, 7.789], [10.838, 6.369, 7.439]]}}, "structure_relaxed_by_dft": {"cubic_cell_side_angstrom": 11.028, "positions_angstrom": {"Al": [[8.196, 10.154, 5.786], [5.691, 0.442, 4.3], [7.713, 4.361, 0.785], [4.325, 2.655, 3.156], [3.239, 2.898, 9.85], [5.566, 0.556, 9.359]], "Ca": [[7.539, 4.762, 8.326], [3.429, 7.784, 10.334], [10.706, 9.648, 7.857], [5.729, 9.966, 1.579], [5.363, 2.715, 6.679], [1.504, 1.689, 1.136], [0.132, 10.685, 3.792], [10.087, 5.361, 2.823], [2.533, 7.777, 5.963], [8.616, 0.174, 10.7], [5.27, 6.428, 2.51]], "N": [[4.062, 6.772, 7.938], [8.559, 3.818, 2.261], [10.002, 5.822, 0.489], [8.753, 9.749, 4.054], [2.778, 4.042, 8.482], [0.056, 2.993, 2.984], [0.099, 3.935, 9.533], [1.943, 9.569, 10.435]], "O": [[8.368, 7.081, 4.665], [10.051, 2.205, 0.49], [8.547, 8.716, 6.744], [4.856, 2.171, 9.947], [1.608, 5.924, 10.672], [8.783, 0.421, 6.742], [5.069, 0.594, 7.556], [7.28, 0.502, 8.834], [10.434, 10.271, 9.993], [10.749, 6.591, 9.02], [8.172, 10.039, 1.455], [2.336, 1.368, 10.053], [8.327, 7.947, 10.807], [3.717, 6.212, 0.971], [9.347, 1.069, 2.778], [6.254, 3.411, 0.744], [5.771, 8.954, 7.803], [1.057, 2.323, 7.321], [6.83, 0.431, 3.064], [4.001, 4.636, 6.144], [2.636, 0.841, 5.606], [1.964, 10.891, 8.012], [1.962, 4.515, 4.595], [10.875, 8.356, 0.676], [6.38, 10.466, 5.665], [5.602, 8.211, 0.21], [3.659, 6.663, 4.421], [5.405, 4.39, 8.223], [7.54, 2.742, 7.315], [2.582, 2.482, 3.06], [2.872, 3.668, 0.341], [6.294, 0.637, 0.088], [3.92, 9.653, 6.117], [0.409, 7.653, 6.746], [0.229, 0.024, 6.117], [9.472, 1.815, 8.948], [0.527, 10.758, 1.464], [8.438, 3.859, 10.212], [5.185, 2.05, 4.57], [9.207, 6.122, 6.981], [4.252, 10.655, 3.744], [1.936, 9.491, 4.453], [6.583, 8.248, 3.046], [1.605, 4.955, 2.154], [0.575, 4.969, 7.097], [9.108, 7.475, 2.341], [4.213, 10.48, 9.649], [6.696, 6.736, 6.72], [4.574, 1.693, 1.698], [6.923, 5.96, 0.72], [4.442, 4.396, 3.484], [6.578, 6.85, 9.219]], "Si": [[8.201, 7.209, 6.268], [1.51, 3.68, 3.26], [5.546, 2.046, 0.468], [0.049, 5.571, 10.273], [5.256, 10.173, 6.885], [2.613, 10.824, 9.569], [0.443, 9.785, 0.142], [2.515, 5.186, 0.812], [1.439, 0.829, 6.764], [8.298, 10.862, 2.801], [3.113, 10.458, 4.874], [9.663, 2.611, 2.2], [5.666, 7.311, 7.911], [6.83, 7.277, 10.804], [1.138, 3.772, 8.083], [3.515, 5.096, 4.649], [8.24, 1.422, 7.88], [8.132, 8.206, 3.443], [9.568, 7.431, 0.734], [9.802, 2.98, 10.06], [4.005, 5.053, 7.785], [10.809, 6.353, 7.417]]}}, "run_times": ["melt and quench on the learned potential PET-MAD-S 1.6 (with VASP's single points, to correct its pressure), 6 runs (99 to 101 atoms): 5,405 to 6,268 s each on 4 vCPUs (AMD EPYC).", "r²SCAN+rVV10 relaxation in VASP, 6 runs (99 to 101 atoms): 251 to 1,041 s each on 16 vCPUs (AMD EPYC, Intel Xeon).", "r²SCAN response to a field in VASP, 4 runs (99 to 101 atoms): 789 to 1,593 s each on 16 vCPUs (AMD EPYC, Intel Xeon).", "r²SCAN+rVV10 force constants in VASP, 4 runs (99 to 101 atoms): 581 to 1,123 s each on 16 vCPUs (AMD EPYC).", "r²SCAN+rVV10 elastic constants in VASP, 6 runs (99 to 101 atoms): 703 to 1,160 s each on 16 vCPUs (AMD EPYC, Intel Xeon).", "HSE06 levels in VASP, 4 runs (99 to 101 atoms): 155 to 287 s each on 16 vCPUs (AMD EPYC, Intel Xeon).", "r²SCAN optical spectrum in VASP, 4 runs (99 to 101 atoms): 479 to 946 s each on 16 vCPUs (AMD EPYC, Intel Xeon)."]}